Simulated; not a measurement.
{"formula": "CdIn4Sb4Se", "space_group": "R3m", "property": "Raman spectrum", "method": {"name": "harmonic modes at Γ, from force constants by displacements in r²SCAN+rVV10, and Born charges and Raman tensors by perturbation theory in r²SCAN, with Placzek's formula for a powder's areas at 532 nm and 300 K, off resonance", "program": "The DFT code, with our own scripts for the modes, their symmetries and their areas", "known_error": "In our tests on 40 insulators, half of 110 measured Raman lines were met within 1.4%, and nine in ten within 7%."}, "notes": ["Those differ slightly, which adds to the error of any difference between the runs, and can by itself fail a check.", "Strongest means of largest area. Widths aren't calculated, and a narrow line may stand taller.", "Only a few kinds of bond are examined in naming a mode's motion, so it may also stretch others.", "The k-points can move a metal's low modes far: in our tests a denser mesh raised one by half in one metal, and made a large imaginary one real in another.", "The values leave out spin–orbit coupling."], "caution": "Some of these results are doubtful; see the notes after them.", "structure": {"cell": {"a": 4.57, "c": 55.59}, "sites": [["Cd", "3a", 0, 0, 0], ["In", "3a", 0, 0, 0.1983], ["In", "3a", 0, 0, 0.3957], ["In", "3a", 0, 0, 0.5997], ["In", "3a", 0, 0, 0.7968], ["Sb", "3a", 0, 0, 0.1473], ["Sb", "3a", 0, 0, 0.5487], ["Sb", "3a", 0, 0, 0.7458], ["Sb", "3a", 0, 0, 0.9501], ["Se", "3a", 0, 0, 0.3484]], "relaxed_in": "r²SCAN+rVV10", "starting_structure": "a calculated one, made by putting other elements into a structure from the Materials Project or the Crystallography Open Database and relaxing it with the learned potential PET-OMat"}, "values": {"lines_allowed_by_symmetry": 18, "strongest_line_cm-1": null, "strongest_line_percent_of_area": null, "strongest_line_efficiency_1e-9_per_cm_per_sr": null, "total_efficiency_1e-9_per_cm_per_sr": null, "lines": [{"frequency_cm-1": 24, "symmetry": "E", "area_percent_of_strongest": null, "kinetic_energy_and_motion": "In 46%, Sb 46%"}, {"frequency_cm-1": 26, "symmetry": "E", "area_percent_of_strongest": null, "kinetic_energy_and_motion": "Sb 36%, In 36%, Cd 18%"}, {"frequency_cm-1": 31, "symmetry": "E", "area_percent_of_strongest": null, "kinetic_energy_and_motion": "In 43%, Sb 41%"}, {"frequency_cm-1": 32, "symmetry": "E", "area_percent_of_strongest": null, "kinetic_energy_and_motion": "In 35%, Sb 34%, Cd 22%"}, {"frequency_cm-1": 64, "symmetry": "A1", "area_percent_of_strongest": null, "kinetic_energy_and_motion": "Sb 47%, In 42%"}, {"frequency_cm-1": 69, "symmetry": "A1", "area_percent_of_strongest": null, "kinetic_energy_and_motion": "In 37%, Sb 33%, Cd 17%"}, {"frequency_cm-1": 113, "symmetry": "A1", "area_percent_of_strongest": null, "kinetic_energy_and_motion": "In 37%, Sb 31%, Cd 22%"}, {"frequency_cm-1": 122, "symmetry": "A1", "area_percent_of_strongest": null, "kinetic_energy_and_motion": "In 56%, Sb 32%"}, {"frequency_cm-1": 131, "symmetry": "E", "area_percent_of_strongest": null, "kinetic_energy_and_motion": "Se 66%, Cd 33%; stretches Cd–Se"}, {"frequency_cm-1": 161, "symmetry": "A1", "area_percent_of_strongest": null, "kinetic_energy_and_motion": "Sb 59%, In 20%, Cd 19%"}, {"frequency_cm-1": 170, "symmetry": "A1", "area_percent_of_strongest": null, "kinetic_energy_and_motion": "Sb 55%, In 33%"}, {"frequency_cm-1": 177, "symmetry": "A1", "area_percent_of_strongest": null, "kinetic_energy_and_motion": "In 50%, Sb 46%"}, {"frequency_cm-1": 179, "symmetry": "E", "area_percent_of_strongest": null, "kinetic_energy_and_motion": "In 50%, Sb 50%"}, {"frequency_cm-1": 180, "symmetry": "E", "area_percent_of_strongest": null, "kinetic_energy_and_motion": "Sb 51%, In 49%"}, {"frequency_cm-1": 181, "symmetry": "E", "area_percent_of_strongest": null, "kinetic_energy_and_motion": "In 50%, Sb 50%"}, {"frequency_cm-1": 181, "symmetry": "A1", "area_percent_of_strongest": null, "kinetic_energy_and_motion": "Sb 50%, In 43%"}, {"frequency_cm-1": 184, "symmetry": "E", "area_percent_of_strongest": null, "kinetic_energy_and_motion": "In 50%, Sb 50%"}, {"frequency_cm-1": 205, "symmetry": "A1", "area_percent_of_strongest": null, "kinetic_energy_and_motion": "Se 54%, In 42%; stretches In–Se"}], "optical_modes_by_where_symmetry_allows_them": {"Raman and infrared": "9A1 + 9E"}, "mean_electronic_permittivity": null}, "ground_state": {"method": "r²SCAN+rVV10", "program": "dft", "energy_above_hull_meV_per_atom": 18, "magnetic_order": "none"}, "notes_on_the_results": {"notes": ["In r²SCAN+rVV10 the crystal has almost no gap, so any laser would be in resonance.", "In r²SCAN+rVV10 the gap is only 0.05 eV, under our limit of 0.1 eV, below which the response to a field may not be converged.", "In r²SCAN+rVV10 the least direct gap is only 0.05 eV, under our limit of 0.7 eV, below which a response of third order depends strongly on the gap, and may not be converged. So the lines' areas, the permittivity and any longitudinal frequency are unsettled, and nothing that rests on them counts as a value.", "Its lines under 50 cm⁻¹ aren't counted among the strongest, in the shares or in the efficiencies. They lie close to the laser's own line, and their areas go nearly as the inverse square of an unsure frequency. As calculated, and in percent of the strongest line above 50 cm⁻¹, those areas are 5 at 24, 5 at 26, 3 at 31 and under 1 at 32 cm⁻¹.", "By the unsettled areas, the line of largest area above 50 cm⁻¹, at 179 cm⁻¹ and of symmetry E, has an efficiency of 983174 × 10⁻⁹ per cm and steradian, and 19% of the area of all the transverse lines above 50 cm⁻¹. Together, they have 5280959 × 10⁻⁹ per cm and steradian.", "The line at 177 cm⁻¹ is 79% as strong as the strongest, so the calculation's error could make them change places.", "A spectrum might not resolve the strongest and the lines at 180.5, 180.9 and 181.4 cm⁻¹. As one line, they would have an efficiency of 1853332 × 10⁻⁹ per cm and steradian, but only vibrations that symmetry makes equal count as one line here.", "For the three strongest lines above 50 cm⁻¹ by the unsettled areas, the sites with at least 15% of the kinetic energy are: In3 (48%) and Sb4 (47%) in the E line at 179 cm⁻¹; Sb2 (31%), In1 (24%) and In3 (22%) in the A1 line at 177 cm⁻¹; Cd (22%), In2 (18%) and Sb2 (17%) in the A1 line at 113 cm⁻¹. An element's sites are numbered in the structure's order.", "With a least direct gap of only 0.05 eV in r²SCAN+rVV10, the Raman strengths are rough, and in our test a gap of 1.2 eV gave ZnO the wrong strongest line. They grow fast as a gap narrows, so any error in the gap shows in them, and a laser of 2.33 eV that is near the real gap, or above it, gives other strengths, by resonance.", "Polar modes are given at their transverse frequencies, with only the Raman area that is scattered within about 15 cm⁻¹ of those. Their longitudinal and oblique waves scatter at other frequencies, up to 212 cm⁻¹, and are left out of the lines, the total and the shares.", "A separate calculation of its harmonic spectrum, by frozen waves, found no imaginary mode at its own wavevectors.", "The remaining notes are on the crystal's structure and ground state.", "In r²SCAN+rVV10, a gap as narrow as this crystal's is often half the real one, or less."]}, "run_times": {"this_property": ["r²SCAN+rVV10 finite-difference Γ-point phonons with their ground state (10 atoms, 289 k-points): 15 min on 16 vCPUs (AMD EPYC).", "r²SCAN+rVV10 finite-difference Γ-point phonons with their ground state (10 atoms, 128 k-points): 2.3 min on 16 vCPUs (AMD EPYC).", "r²SCAN DFPT permittivity and Born charges with their ground state (10 atoms, 128 k-points, 784-point k-mesh for the field's response in a reduced basis): 7.6 min on 16 vCPUs (AMD EPYC).", "r²SCAN DFPT permittivity and Born charges with their ground state (10 atoms, 578 k-points, 1,323-point k-mesh for the density and further k-points of its own for the field's response): 4.0 min on 16 vCPUs (AMD EPYC).", "r²SCAN DFPT Raman tensors and χ⁽²⁾ with their ground state (10 atoms, 25 k-points, 1,600-point k-mesh for the density and further k-points of its own for the field's response): 45 min on 16 vCPUs (AMD EPYC).", "Together these used 20 vCPU-hours."]}}